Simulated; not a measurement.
{"formula": "BaCu2SnS4", "space_group": "P3_121", "property": "point defect", "of": {"defect": "La on Ba's site"}, "method": {"name": "r²SCAN supercell at one k-point, searched from several starting structures in PBEsol, corrected for its size, and set against HSE06's band edges", "program": "VASP 6.6.1, with our DFT code for the band edges and the permittivity, and pydefect 0.10.1 for the correction"}, "notes": ["Charges from +1 to −3 were calculated, in a supercell of 72 atoms whose images lie 11.1 Å apart. There, at one mean-value k-point, away from Γ, VASP relaxed 20 defect structures with PBEsol, and then, with r²SCAN, the best at each charge that the defect held. A relaxation stops, often at its first step in the second functional, once it is predicted to gain under 4 meV more in the first or 8 meV in the second, and that gain is counted. One that runs out of steps may have up to 50 meV left. The size correction (after Kumagai and Oba) uses a static permittivity of 11.2 to 11.8 by axis.", "Where La has a partly filled d or f shell, its levels are less sure, since r²SCAN misplaces such a shell.", "This La has its usual valence at a charge of +1, so at −1 the last electrons may be trapped on the host's atoms beside it. Only the nearest neighbours are listed, so longer bonds may be left out.", "The remaining notes are on the crystal's structure and ground state.", "r²SCAN puts Cu's and Ag's filled d levels too high, so such a compound's gap is typically 0.6 to 1.1 eV too narrow, and can close."], "caution": "Some of these results are doubtful; see the notes after them.", "values": {"host_band_gap_eV": 1.6, "stable_charges": null, "transition_levels": [{"charges": "+1/0", "above_valence_band_eV": null, "below_conduction_band_eV": null}], "formation_energy_with_fermi_level_at_valence_band_top_eV": {"+1": -0.37, "0": null}, "formation_energy_with_fermi_level_in_mid_gap_eV": 0.43, "growth_for_these_energies": {"favours_the_defect": "most", "chemical_potentials_from_elements_at_0_K_eV": {"La": -5.26, "Ba": -4.31}, "in_equilibrium_with": ["solid Cu₃SnS₄ from Alexandria", "solid SnS from the Materials Project", "solid BaLaCuS₃ from the Materials Project"]}}, "structure": {"cell": {"a": 6.389, "c": 15.718}, "sites": [["Ba", "3a", 0.4261, 0, "1/3"], ["Cu", "6c", 0.0635, 0.4321, 0.4214], ["Sn", "3b", 0.2945, 0, "5/6"], ["S", "6c", 0.0601, 0.5582, 0.0469], ["S", "6c", 0.1124, 0.7653, 0.502]], "relaxed_in": "r²SCAN", "starting_structure": "a calculated one from the Materials Project"}, "ground_state": {"method": "r²SCAN", "program": "our DFT code", "energy_above_hull_meV_per_atom": 0, "magnetic_order": "none"}, "notes_on_the_results": {"notes": ["Aligned by the mean electrostatic potential, HSE06's valence-band top lies 0.64 eV below r²SCAN's, and its conduction-band bottom 0.19 eV above r²SCAN's, whose gap is 0.77 eV with the supercell's settings. These values leave out spin–orbit coupling, which narrows the ground state's gap by 0.02 eV. Unless it is said below, a deep level stays put while those edges move, so its depth changes by that edge's shift.", "The level (+1/0) isn't settled: at a charge of 0, the search for a trapped electron found only one that has at most a quarter of its orbital on any one atom, and whose depth this method can't give.", "At a charge of +1, it has 8 S at 3.03 to 3.17 Å and 6 Cu at 3.46 to 3.90 Å, where Ba had 8 S at 3.21 to 3.32 Å and 6 Cu at 3.47 to 3.87 Å. At a charge of −1, it has 8 S at 2.83 to 3.18 Å and 6 Cu at 3.33 to 4.04 Å, where Ba had 8 S at 3.21 to 3.32 Å and 6 Cu at 3.47 to 3.87 Å, and one S atom has moved 1.3 Å off its site.", "At a charge of −3 it or the atoms near it can rearrange, but the best such structure that was found misses being stable by 0.16 eV where it comes nearest: it has 8 S at 2.87 to 3.26 Å and 6 Cu at 3.18 to 4.06 Å, where Ba had 8 S at 3.21 to 3.32 Å and 6 Cu at 3.47 to 3.87 Å, and one S atom has moved 1.4 Å off its site.", "These further numbers aren't settled. By r²SCAN's own states, at +1, 0, −1, −2 and −3, (+1/0) lies 0.21 eV inside the conduction band. A carrier in a wide orbital is counted from its band edge there, and moves with it from r²SCAN to HSE06. The energy of an electron in a wide orbital depends on the cell. At its one k-point, the perfect crystal's lowest empty level lies 0.64 eV above the conduction-band bottom. At a charge of 0 the search for a trapped electron found one that is bound by 0.08 eV, but only 22% of it lies on its leading atom. The distortion that traps the electron costs 0.38 eV, so that its light would peak at 1.15 eV.", "At a charge of −1, but for the move of the conduction-band bottom to HSE06's, electrons are bound hardly more deeply than in the perfect crystal, if at all, and may lie on the host. So that charge isn't counted. Whether a charge more negative than 0 is stable isn't known, since that turns on an energy that this method can't give.", "These numbers aren't settled, and are only for information. The charges that came out stable are +1 and −1. With the Fermi level at the valence-band top, the formation energy came out at 1.22 eV or less at a charge of 0, 2.52 eV at −1, 4.24 eV at −2 and 5.88 eV at −3. A bound isn't a run's energy, but that of the next charge with a weakly bound carrier added. Counted from the valence-band top, the runs put the level (+1/−1) at 1.44 eV.", "With the Fermi level less than 0.37 eV above the valence-band top its energy is below zero, so it would form until it had pushed the Fermi level back."], "on_the_method": {"known_error": "Twenty donors' levels were 0.15 eV from measured ones on average, but the seven deeper than 0.1 eV were 0.4 off and the worst 1.4; formation energies were 0.5 eV off for Schottky and Frenkel pairs, nearly all in halides, and a like calculation of neutral oxygen vacancies was 0.8 eV off."}}, "run_times": {"this_property": ["Our DFT code, HSE06 single point with band energies (24 atoms, 36 k-points, bands at 1 k-point): 5.0 min on 16 vCPUs (AMD EPYC).", "Our DFT code, r²SCAN single point with band energies (24 atoms, 50 k-points, bands at 4 k-points): 34 s on 4 vCPUs (AMD EPYC).", "Our DFT code, r²SCAN DFPT Γ-point phonons, permittivity and Born charges with their ground state (24 atoms, 72 k-points, further k-points of its own for the field's response): 6.9 min on 16 vCPUs (Intel Xeon 6975P-C).", "pydefect, finite-size charge corrections, 27 runs: 2 to 5 s each on 4 vCPUs (AMD EPYC), summing to 76 s.", "Its runs, timed or not, include those on the perfect crystal, and any on an element, but not those behind its hull of competing phases."]}}